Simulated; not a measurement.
{"formula": "OsB2", "space_group": "Pmmn", "property": "the elastic constants, and the bulk, shear and Young's moduli", "method": {"name": "small strains, starting from the crystal as relaxed in r²SCAN+D3", "program": "our DFT code", "run_in": "r²SCAN+D3", "as_run": ["Our DFT code strained the relaxed crystal, in r²SCAN+D3."], "in_general": "The cell is strained slightly along each independent direction, its atoms are relaxed, and the elastic constants are read from the stresses, in the ground state's own method and magnetic order. The moduli are Hill's means for a dense polycrystal at 0 K. They say how a perfect crystal gives at first, and nothing of when it yields or breaks. Our DFT code, VASP or ABINIT gives the forces and stresses, and our own scripts fit the constants to them. Outside our DFT code they also relax the atoms, and they correct VASP's stress for its cutoff."}, "notes": ["Our DFT code strained the relaxed crystal, in r²SCAN+D3."], "values": {"bulk_modulus_in_GPa": 331, "shear_modulus_in_GPa": 186, "Young's_modulus_in_GPa": 470}, "structure": {"origin_choice": 2, "cell": {"a": 2.865, "b": 4.668, "c": 4.065}, "sites": [["Os", "2a", 0.25, 0.25, 0.1554], ["B", "4e", 0.25, 0.0559, 0.6385]], "relaxed_in": "r²SCAN+D3", "starting_structure": "a measured one from the Crystallography Open Database"}, "notes_on_the_results": {"notes": ["Elastic constants in GPa (atoms relaxed under strains of about 2%, x along a and y in the plane of a and b): C₁₁ = 582, C₁₂ = 184, C₁₃ = 130, C₂₂ = 607, C₂₃ = 189, C₃₃ = 812, C₄₄ = 202, C₅₅ = 89.8, C₆₆ = 212.", "A polycrystal, by Hill's mean: bulk modulus 331 GPa, shear modulus 186 GPa, Young's modulus 470 GPa, Poisson's ratio 0.26."]}, "run_times": {"this_calculation": ["Our DFT code, r²SCAN+D3 relaxation in a fixed cell for the elastic constants, 6 runs (6 atoms, 6,120 k-points): from 36 s (4 steps) to 1.9 min (6 steps) on 16 vCPUs (AMD EPYC), summing to 5.6 min."]}}